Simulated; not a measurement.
{"formula": "La2NiPd3Sn4", "space_group": "P-4m2", "property": "electric field gradients and quadrupole couplings", "method": {"name": "r²SCAN", "program": "our DFT code", "known_error": "In our tests on 74 crystals, 83 quadrupole couplings of various elements lay typically 10% from the measured ones, and within 25% four times in five, though small ones can be far off."}, "notes": ["The gradients are for atoms at rest. Vzz is the tensor's principal value of largest size. A coupling is the size of eQVzz/h, for the isotope's tabulated quadrupole moment Q (Stone, IAEA, INDC(NDS)-0833, 2021). A site's number counts its element's sites in the structure's order.", "Spin–orbit coupling is left out, which can move the gradients at and beside Sn. In our tests it moved some heavy elements' by next to nothing, and Bi's in Bi₂Se₃ by over half.", "The gradient at Ni is less sure than the known error says. In our repeats of gradients over 0.3 × 10²¹ V/m² that passed our other checks, our DFT code's and VASP's sizes differed by over a quarter at 17 of 48 sites of Ni and 12 of 44 of Ir, against 4% of all others."], "caution": "Some of these results are doubtful; see the notes after them.", "values": {"sites": {"La": {"Vzz_1e21_V_per_m2": 3.46, "asymmetry": 0.03, "Vzz_axis": "along c (towards a neighbouring Sn)", "isotope": "139La", "quadrupole_coupling_size_MHz": 17.2, "highest_NQR_line_MHz": 3.69}, "Ni": {"Vzz_1e21_V_per_m2": -0.11, "asymmetry": 0.0, "isotope": "61Ni", "quadrupole_coupling_size_MHz": 0.422, "highest_NQR_line_MHz": 0.211}, "Pd1": {"Vzz_1e21_V_per_m2": 1.84, "asymmetry": 0.0, "isotope": "105Pd", "quadrupole_coupling_size_MHz": 29.4, "highest_NQR_line_MHz": 8.82}, "Pd2": {"Vzz_1e21_V_per_m2": -0.59, "asymmetry": 0.07, "isotope": "105Pd", "quadrupole_coupling_size_MHz": 9.37, "highest_NQR_line_MHz": 2.81}, "Sn1": {"Vzz_1e21_V_per_m2": -13.8, "asymmetry": 0.0}, "Sn2": {"Vzz_1e21_V_per_m2": -14.3, "asymmetry": 0.0}, "Sn3": {"Vzz_1e21_V_per_m2": 2.01, "asymmetry": 0.54}}}, "structure": {"cell": {"a": 4.574, "c": 10.636}, "sites": [["La", "2g", 0, 0.5, 0.2398], ["Ni", "1a", 0, 0, 0], ["Pd", "1b", 0.5, 0.5, 0], ["Pd", "2g", 0, 0.5, 0.6333], ["Sn", "1c", 0.5, 0.5, 0.5], ["Sn", "1d", 0, 0, 0.5], ["Sn", "2g", 0, 0.5, 0.8809]], "relaxed_in": "r²SCAN", "starting_structure": "a calculated one from the Alexandria database"}, "ground_state": {"method": "r²SCAN", "program": "our DFT code", "energy_above_hull_meV_per_atom": 24, "magnetic_order": "none"}, "notes_on_the_results": {"notes": ["The gradient at Pd1 and Pd2 is what is left of large parts that cancel. In our repeats of gradients over 0.3 × 10²¹ V/m² that passed our other checks, our DFT code's and VASP's sizes differed by over a quarter at 3 of 36 sites of Pd and 12 of 55 of Pt.", "At Ni, Pd1, Pd2, Sn1, Sn2 and Sn3, a coarser mesh of k-points may change the gradient by up to a quarter, or by 0.04 × 10²¹ V/m² where it is small."]}, "run_times": {"this_property": ["Our DFT code, r²SCAN single point with electric field gradients (10 atoms, 1,800 k-points): 37 s on 16 vCPUs (AMD EPYC).", "Our DFT code, r²SCAN single point with electric field gradients (10 atoms, 784 k-points): 69 s on 4 vCPUs (AMD EPYC).", "Together these used 14 vCPU-minutes."]}}